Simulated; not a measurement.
{"subject": "Diffusion of one Ir adatom on monolayer h-BN under 1.5% of biaxial tension", "series": ["Adatoms on monolayer h-BN under 1.5% of biaxial tension, in which the adatom changes", "Ir adatoms on monolayer h-BN, under strain, in which the biaxial strain changes"], "substrate": "The cell has B₂₅N₂₅ and one adatom, in 12.68 × 12.68 Å at 60°, and is 15.5 Å high. The sheet is free-standing, with no atom held, and its unstrained r²SCAN+rVV10 lattice constant is 2.499 Å. The clean slab was relaxed in each semilocal method, also from one random shake, which found nothing lower by over 0.02 eV.", "method": {"r²SCAN+rVV10": "Plane-wave PAW in the DFT code, with a cutoff of 570 eV (the middle of a smooth one), 2 × 2 k-points centred on Γ, Gaussian smearing of 0.01 eV extrapolated to zero, and a dipole correction. Spin is collinear, with a free moment. Each site and saddle is converged to 0.03 eV/Å on DFT's own forces, and each saddle's DFT curvature along its path is negative or nearly zero, unless a doubt says otherwise. Forces had an SCF tolerance of 1e-6 eV an atom, which is looser than the default. Each energy had the default, and the program's search for lower electronic states.", "rev-vdW-DF2": "Converged in the same way at its own lattice constant (+0.4%), with a cutoff of 510 eV. r²SCAN+rVV10's points didn't give its barriers, so it had a search of its own, from those paths.", "PBEsol": "Converged in the same way at its own lattice constant (+0.2%), with a cutoff of 510 eV. r²SCAN+rVV10's points didn't give its barriers, so it had a search of its own, from those paths.", "HSE06+D3(BJ)": "Single points on r²SCAN+rVV10's structures, at 510 eV, with the search for lower electronic states. D3 has its published weights, under which its coefficients can jump along a path, so the barriers are HSE06's without it. Only each route's highest saddle was repeated.", "search": "The learned potential PET-MAD-S v1.6.0 and then PET-OMat-S v1.0.0, corrected to this case's 50 r²SCAN+rVV10 points, proposed the structures. From 6 unlike places it found 2 sites and traced 1 path between sites. Exchange with the surface's atoms isn't covered. Every energy here is DFT's, but which sites a saddle joins, and the stability of each point in other directions, rest on that corrected potential.", "left_out": "The energies have no zero-point or thermal part, and no spin–orbit coupling. The cell is neutral, and the surface has no defects but those named."}, "known_errors": ["Against 87 measured barriers on flat faces, mostly of metals, r²SCAN+rVV10's median error is 26% (0.08 eV), more often too high than too low, which misses our mark of 20%. Between cases that share an adatom or a substrate and differ by over 0.1 eV, it has the right order in 169 of 186 pairs, with a mean error of 47% of the mean difference. The measurements have errors too, and those of different laboratories sometimes differ severalfold. Only 9 of them aren't on metals (Ge(001), Si(001), TiO2(110), graphene), and there the median error is 31% (0.09 eV), or 26% in PBEsol.", "Against 26 measured adsorption energies of metal atoms, nearly all on metals, r²SCAN+rVV10's median error is 26% (0.53 eV; always guessing the measured median gives 15%), and it binds too strongly in 21. That misses our mark of 10%.", "A harder search from other starts, begun on another potential, was made for 10 random cases of this sort. It changed 1 of 8 barriers by over 0.03 eV (+0.03 eV), and 1 more had a value in only one of the searches. Rearranged structures are only met by chance, and it met one over 0.1 eV below the usual search's lowest in none of those cases. In one its lowest site was 0.4 eV (15%) higher.", "In 5 random cases on sheets, a wider cell changed barriers by a mean of 0.01 eV (2% of their mean size) and at most 0.02 eV, and adsorption energies by a mean of 0.03 eV (1% of their mean size) and at most 0.08 eV. In 1 case the larger cell gave no barrier."], "meanings": "An adsorption energy is from the clean slab and the free atom, and is negative where the atom binds. A barrier for hopping is the highest saddle on the lowest route that was found from the adatom's lowest site to a copy of it, less that site's energy. A structure counts as rearranged, and not as a site, if an atom of the slab has left its place, or if the adatom lies over 2 Å below where it would touch the slab from above (by covalent radii).", "energies_eV": {"barrier for hopping, in the easiest direction": {"rev-vdW-DF2": 0.415, "PBEsol": 0.314}, "adsorption energy": {"r²SCAN+rVV10": -1.151, "rev-vdW-DF2": -1.415, "PBEsol": -1.752, "HSE06+D3(BJ)": -0.86}}, "not_found": ["r²SCAN+rVV10 has no barrier for hopping in the easiest direction, as it didn't converge on a saddle at the top of the path."], "agreement_between_methods": ["The barrier for hopping spans 0.101 eV among these 2 methods, or 28% of their mean size.", "The adsorption energy spans 0.892 eV among these 4 methods, or 69% of their mean size.", "They agree on the sign of each energy that more than one of them gives."], "rates_per_second": {"about": "At 25, 100, 250 and 400 °C, for crossing one copy of that saddle from the site that its barrier counts from, by transition-state theory with no tunnelling or recrossing. The prefactors haven't been checked against measurements, and an error of 0.1 eV in a barrier changes a rate 49-fold at 25 °C and 5.6-fold at 400 °C.", "hopping, in the easiest direction": {"prefactor": "6.2e12, 7.8e12, 1.1e13, 1.4e13 (assumed to be kT/h, so these rates may be tenfold off or more)", "rev-vdW-DF2": "6.0e5, 1.9e7, 1.1e9, 1.1e10", "PBEsol": "3.1e7, 4.5e8, 1.0e10, 6.3e10", "fastest_over_slowest": "51, 23, 9.4, 5.7"}}, "sites_and_saddles_in_r²SCAN+rVV10": {"lowest site": {"place": "a hexagon's centre", "nearest_neighbours_A": "1 B at 2.39, 2 B at 2.40, 3 N at 2.45", "height_over_the_clean_slab's_outermost_atom_A": 1.89, "most_displaced_atom_of_the_slab": "N, by 0.07 Å", "adatom's_Bader_charge_e": -0.05, "adatom's_Hirshfeld_moment_muB": 2.59, "cell's_moment_muB": 3.0, "highest_filled_and_lowest_empty_level_at_the_sampled_k_points_from_the_vacuum_eV": {"r²SCAN+rVV10": [-5.09, -3.34], "HSE06+D3(BJ)": [-5.08, -2.72]}, "atoms_around_the_adatom_A": "Ir 0.00 0.00 0.00; B -1.28 0.74 -1.89; B 1.29 0.74 -1.89; B 0.01 -1.49 -1.89; N 0.01 1.47 -1.96; N -1.27 -0.74 -1.96; N 1.28 -0.74 -1.96; N -2.54 1.47 -1.90; B 0.01 2.94 -1.90; B -2.55 -1.48 -1.90; N 2.55 1.47 -1.90; N 0.01 -2.95 -1.90; B 2.56 -1.48 -1.90"}, "other site 1": {"energy_over_the_lowest_site_eV": 0.028, "place": "the site above N", "nearest_neighbours_A": "1 N at 2.03, 2 B at 2.44, 1 B at 2.54", "height_over_the_clean_slab's_outermost_atom_A": 2.06, "most_displaced_atom_of_the_slab": "B, by 0.12 Å", "adatom's_Bader_charge_e": -0.04, "adatom's_Hirshfeld_moment_muB": 0.98, "cell's_moment_muB": 1.0, "highest_filled_and_lowest_empty_level_at_the_sampled_k_points_from_the_vacuum_eV": {"r²SCAN+rVV10": [-4.92, -3.83]}, "atoms_around_the_adatom_A": "Ir 0.00 0.00 0.00; N 0.07 -0.04 -2.03; B -1.24 -0.78 -1.95; B 0.06 1.46 -1.95; B 1.36 -0.78 -2.00; N -1.22 2.17 -2.05; N -2.49 -0.03 -2.05; N -1.21 -2.24 -2.04; N 1.34 2.17 -2.04; N 1.33 -2.24 -2.06; N 2.61 -0.03 -2.06; B -2.48 1.44 -2.06; B 0.06 -2.97 -2.06; B 2.60 1.44 -2.06"}}, "in_the_other_searches": {"rev-vdW-DF2": {"lowest site": {"place": "the site above N", "nearest_neighbours_A": "1 N at 2.03, 1 B at 2.45, 1 B at 2.47, 1 B at 2.48", "size_of_the_adatom's_moment_muB": 0.96}, "saddle of the easiest hop": {"place": "0.5 Å from a hexagon's centre", "nearest_neighbours_A": "1 B at 2.11, 2 N at 2.25", "size_of_the_adatom's_moment_muB": 0.88}}, "PBEsol": {"lowest site": {"place": "the site above N", "nearest_neighbours_A": "1 N at 2.00, 1 B at 2.34, 1 B at 2.41, 1 B at 2.42", "size_of_the_adatom's_moment_muB": 0.94}, "saddle of the easiest hop": {"place": "0.4 Å from a hexagon's centre", "nearest_neighbours_A": "1 B at 2.09, 2 N at 2.20, 1 B at 2.42, 1 B at 2.43", "size_of_the_adatom's_moment_muB": 0.85}}}, "clean_surface": {"band_edges_on_a_Γ_centred_3x3_mesh_from_the_vacuum_eV": {"r²SCAN+rVV10": [-6.1, -0.86], "HSE06+D3(BJ)": [-6.63, -0.92]}, "the_same_at_the_k_points_of_the_adatom's_runs,_which_can_miss_the_edges": {"r²SCAN+rVV10": [-6.28, -0.85], "HSE06+D3(BJ)": [-6.82, -0.92]}}, "free_atom": {"moment_muB": {"r²SCAN+rVV10": 3.0, "rev-vdW-DF2": 3.0, "PBEsol": 3.0, "HSE06+D3(BJ)": 3.0}}, "notes_on_the_results": {"doubts": ["The methods give the adatom unlike spins at its lowest site, with 2.6 μB in r²SCAN+rVV10, 1.0 μB in rev-vdW-DF2, 0.9 μB in PBEsol and 2.6 μB in HSE06+D3(BJ)."]}, "run_times": ["r²SCAN+rVV10 scan of a sheet's lattice constant in the DFT code (2 atoms): 7 s on 8 vCPUs (AMD EPYC).", "r²SCAN+rVV10 relaxation of a clean slab (50 atoms): 41 s on 16 vCPUs (AMD EPYC).", "search for sites and paths on the learned potential PET-MAD-S v1.6.0 (51 atoms): 69 s on 8 vCPUs (AMD EPYC).", "r²SCAN+rVV10 single points that steer the search in the DFT code, 4 runs (51 atoms): 11 to 24 s each on one H100.", "search for sites and paths on the learned potential PET-OMat-S v1.0.0, corrected to the DFT points so far, 15 runs (51 atoms): 58 to 298 s each on 8 vCPUs (AMD EPYC, Intel Xeon).", "r²SCAN+rVV10 points that settle a minimum, and its search for lower states, in the DFT code, 3 runs (51 atoms): 32 to 48 s each on one H100.", "r²SCAN+rVV10 points that settle a saddle, and its search for lower states, in the DFT code, 4 runs (51 atoms): 85 to 168 s each on one H100.", "r²SCAN+rVV10 single point of a clean slab, with the search for lower states, in the DFT code (50 atoms): 11 s on one H100.", "r²SCAN+rVV10 states of a free atom in the DFT code (1 atoms): 242 s on 8 vCPUs (AMD EPYC).", "r²SCAN+rVV10 single point of a clean slab, for its band edges, in the DFT code (50 atoms): 13 s on one H100.", "rev-vdW-DF2 scan of a sheet's lattice constant in the DFT code (2 atoms): 8 s on 8 vCPUs (AMD EPYC).", "rev-vdW-DF2 relaxation of a clean slab, 2 runs (50 atoms): 16 to 57 s each on 16 vCPUs (AMD EPYC 9755, Intel Xeon 6975P-C).", "rev-vdW-DF2 single point of a clean slab, with the search for lower states, in the DFT code (50 atoms): 41 s on 16 vCPUs (Intel Xeon).", "rev-vdW-DF2 states of a free atom in the DFT code (1 atoms): 81 s on 8 vCPUs (AMD EPYC).", "rev-vdW-DF2 points that settle a minimum, and its search for lower states, in the DFT code, 2 runs (51 atoms): 28 to 61 s each on one H100.", "rev-vdW-DF2 single points that steer the search in the DFT code (51 atoms): 13 s on one H100.", "rev-vdW-DF2 points that settle a saddle, and its search for lower states, in the DFT code, 3 runs (51 atoms): 28 to 52 s each on one H100.", "PBEsol scan of a sheet's lattice constant in the DFT code (2 atoms): 7 s on 8 vCPUs (AMD EPYC).", "PBEsol relaxation of a clean slab, 2 runs (50 atoms): 7 to 58 s each on 16 vCPUs (AMD EPYC 9755).", "PBEsol single point of a clean slab, with the search for lower states, in the DFT code (50 atoms): 41 s on 16 vCPUs (Intel Xeon).", "PBEsol states of a free atom in the DFT code (1 atoms): 33 s on 8 vCPUs (AMD EPYC).", "PBEsol points that settle a minimum, and its search for lower states, in the DFT code, 2 runs (51 atoms): 73 to 79 s each on one H100.", "PBEsol single points that steer the search in the DFT code (51 atoms): 9 s on one H100.", "PBEsol points that settle a saddle, and its search for lower states, in the DFT code (51 atoms): 31 s on one H100.", "HSE06+D3(BJ) single point of a clean slab, with the search for lower states, in the DFT code (50 atoms): 25 s on one H100.", "HSE06+D3(BJ) states of a free atom in the DFT code (1 atoms): 86 s on 8 vCPUs (AMD EPYC).", "HSE06+D3(BJ) single point of a clean slab, for its band edges, in the DFT code (50 atoms): 9 s on one H100.", "HSE06+D3(BJ) single points, with the search for lower states, in the DFT code (51 atoms): 22 s on one H100."]}